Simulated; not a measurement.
{"formula": "NpHfSe4", "space_group": "Imma", "property": "Bader charges", "method": {"name": "r²SCAN+rVV10, with Bader's analysis of the density", "program": "our DFT code", "known_error": "In our tests on over 100 crystals, our DFT code's and VASP's mean charges of an element differed by 0.01 e in the median, and by about 0.3 e at most, in perchlorates, where our DFT code's match a calculation with all the electrons."}, "notes": ["A Bader charge is not an oxidation state: in a salt it's usually smaller, and in an alloy it also counts how the atoms share the space.", "Our own script averages the atoms' charges, and gives any maximum of the density on a bond between two like atoms of a non-metal or metalloid to those atoms.", "The values leave out spin–orbit coupling.", "The remaining notes are on the crystal's structure and ground state.", "A partly filled 5f shell has several states in r²SCAN, and a calculation can end in one that is up to 0.1 eV per atom above the lowest, with another gap and another ranking of the magnetic orders.", "The ground state's moments on neptunium are the spins alone, without the orbital moments that spin–orbit coupling brings. The real moments on neptunium, and their order, may be quite different, or they may vanish.", "r²SCAN puts the filled 5f levels of neptunium too high and the empty ones too low, so the real gap may be much wider than r²SCAN's.", "With spin–orbit coupling a gap in r²SCAN+rVV10 is usually too narrow, so it needn't be nearer the real one than the gap without.", "r²SCAN+rVV10 can choose the wrong magnetic order, or give one to a crystal that really has none."], "caution": "The crystal's structure or ground state is in some doubt; see the notes after the results.", "structure": {"cell": {"a": 7.57, "b": 8.287, "c": 11.067}, "sites": [["Np", "4a", 0, 0, 0], ["Hf", "4c", 0.25, 0.25, 0.25], ["Se", "8h", 0, 0.0213, 0.2542], ["Se", "8i", 0.2536, 0.25, 0.0088]], "relaxed_in": "r²SCAN+rVV10", "starting_structure": "a calculated one from the Alexandria database"}, "values": {"mean_charges_e": {"Np": 1.9, "Hf": 2.08, "Se": -1.0}, "mean_basin_volumes_Å3": {"Np": 20.2, "Hf": 13.2, "Se": 34.9}}, "ground_state": {"method": "r²SCAN+rVV10", "program": "our DFT code", "energy_above_hull_meV_per_atom": 73, "magnetic_order": "antiferromagnetic"}, "notes_on_the_results": {"notes": ["The remaining notes are on the crystal's structure and ground state.", "The ground state's band edges weren't searched for again with spin–orbit coupling, so its gap with that may be too wide."]}, "run_times": {"this_property": ["Our DFT code, r²SCAN+rVV10 single point with Bader charges, with its SCF unconverged (24 atoms, 64 k-points, spin-polarised): 11 min on 16 vCPUs (Intel Xeon).", "Our DFT code, r²SCAN+rVV10 single point with Bader charges (24 atoms, 64 k-points, spin-polarised): 20 min on 32 vCPUs (Intel Xeon).", "Together these used 13 vCPU-hours."]}}